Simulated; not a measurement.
{"defect": "Al in place of Hf", "place": "8.8 Å from the electrode's outer plane at interface 2, in the monoclinic HfO₂", "stack": "monoclinic HfO₂(001) between TaN(001) electrodes", "series": ["Al in place of the oxide's cation, in a stack of monoclinic HfO₂(001) between TaN(001) electrodes, by its depth", "Impurities in place of the oxide's cation in the middle of the oxide, in a stack of monoclinic HfO₂(001) between TaN(001) electrodes, by the element", "Al in place of the oxide's cation in the middle of the oxide, for monoclinic HfO₂ between electrodes, by the electrode"], "model": "The clean cell has 310 atoms and an area of 132 Å², with sides of 11.5 and 11.6 Å. It repeats the electrode and the oxide with no vacuum, so it's a shorted capacitor with two interfaces, whose outer planes of metal are 19.0 Å apart. The electrode is 5 atomic planes of stoichiometric rock-salt TaN(001). It's strained by +3.4% and +2.0% in the plane, to fit the oxide, which has r²SCAN's lattice. The oxide has its exact formula, with no further oxygen for the electrode. From interface 1 to 2, its planes of 10 cations have 12, 18, 20, 20, 20, 19 and 11 O atoms before, between and after them. The electrode has drawn O outwards, so that the oxide's outer layers are rebuilt and have O vacancies of their own. The learned potential PET-MAD annealed its faces from 2200 K, with springs that kept the electrode whole and the layers from mixing. r²SCAN took the lowest of 2 such stacks, tried 28 local disturbances on it (none of the last round lowered it by over 0.06 eV), and relaxed its atoms and period. It is one model, and a real interface has many structures. ", "method": "Plane-wave PAW DFT, with waves that fade out about a cutoff of 510 eV and end at 561, a shifted 2×2×1 k-mesh and 0.2 eV of Gaussian smearing, extrapolated to none. The meta-GGA r²SCAN and the screened hybrid HSE06 each relaxed all the atoms, and the meta-GGA LAK is a single point on r²SCAN's structures. Each functional's last run had a search for lower electronic states, and a free spin unless a note says otherwise. A hybrid gives the oxide the widest gap of these, and is the least suited to the metal. The learned potential PET-MAD relaxed 13 starts at this site. r²SCAN relaxed 3 of the resulting forms, and then the lowest with its ions moved as for a higher and a lower charge. HSE06 began from r²SCAN's lowest, from any near rival of another charge, and with those moves if a level lay near the Fermi level. Before r²SCAN's lowest form was chosen, another learned potential relaxed 64 distortions of the best so far, and r²SCAN relaxed 1 of the new forms that it gave. The lattice is the clean stack's. Every formation energy includes r²SCAN's step to a 4×4×1 mesh, which is +0.00 eV. The oxide's band edges are its bulk's in the same functional, lined up by the potential at its inner atoms. The cell is neutral, so any charge on the defect comes from the electrodes, whose Fermi level sets it. Every value is for this cell's 7.5 × 10¹³ defects per cm², with no correction to a lone defect. Inside the oxide that density favours smaller charges, lowers a positive defect's levels and raises a negative one's. No value has vibrations or temperature.", "known_errors": "Against 10 measured barriers for electrons, in stacks with stoichiometric interfaces, HSE06 was 1.34 eV off on average (42% of their size), mostly too low. That failed our check, as it did no better between like cases than predicting no change. Against 8 measured barriers for electrons, in stacks with oxidised interfaces, HSE06 was 0.80 eV off on average (25% of their size), mostly too low. That failed our check, as it did no better between like cases than predicting no change. A defect's shift of the barrier had the measured sign in 9 of 9 cases in HSE06, as a median over sites, though 7 of those medians were under 0.1 eV. No formation energy or size of a shift was checked. Where this model's barriers differ from a real gate's, a defect inside the oxide can take another charge there, and its energy differs by about its charge times that. In r²SCAN, doubling the cell's area (at one k-point) lowered the formation energies of charged defects inside the oxide by 0.07 to 0.21 eV in HfO₂ (four cases, averaging 3.5% of their mean size) and by 0.4 to 0.5 eV in SiO₂ (three, 23%). It moved two in amorphous Al₂O₃ by −0.1 and +0.7 eV, the second of which had rebuilt the small cell's glass, and two at an interface by up to 0.06 eV. A harder search, from other random starts, agreed within 0.02 eV in 22 of 23 sampled cases, and lowered one O vacancy in a glass by 1.4 eV (23%). Both used only PET-MAD. Further starts from another learned potential lowered 5 of 50 cases by over 0.1 eV, by a median of 0.4 eV (19%) and up to 4.8, and the method says whether this case had those. No search annealed, so a lower form can still be missed, above all in a glass.", "notes": ["In HSE06 charge −1 is only 0.06 eV higher.", "In r²SCAN charge −1 is only 0.05 eV higher.", "The clean oxide has filled states of its own in its gap, 0.5 eV under the Fermi level in r²SCAN.", "In HSE06 and r²SCAN the spins of far atoms differ from the clean stack's, which adds noise to that energy."], "conventions": "A formation energy exchanges atoms with fcc Al and hcp Hf. A solid element has its r²SCAN structure and no spin, and a hybrid's energy for a metal is a doubtful zero. Edges and peaks count from the Fermi level, and the near atoms' places from the defect, with z rising through the oxide from interface 1 to 2. The barrier runs from the Fermi level to the oxide's conduction edge, and HSE06's is for its own relaxed stack. The bands' shift fades towards a far electrode because the two are shorted. A peak is one in the density of Kohn–Sham states on the oxide's atoms near the defect, between −5 and +2.8 eV, and isn't a charge transition level. An orbital of both spins that lay wholly on those atoms would count as two states. The defect's charge state counts from the clean site, and is inferred from the count of electrons, the spin and the electrode's gain of Bader electrons, where those agree. Other charge states are given if they were found within 0.7 eV in r²SCAN, or 0.35 in HSE06. The electrode's gain is a tenth to four fifths of the charge, since the oxide's polarisation offsets part of it, and its outer layer can take part.", "the_site_in_the_clean_stack_in_r²SCAN": [{"atom": "Hf234", "bonds_angstrom": ["O 2.04", "O 2.05", "O 2.15", "O 2.15", "O 2.19", "O 2.25", "O 2.26"], "bader_charge": 2.73}], "formation_energy_eV": {"HSE06": 1.46, "LAK": 1.44, "r²SCAN": 1.52}, "inferred_charge_state": {"HSE06": "not clear", "LAK": "−1", "r²SCAN": "not clear"}, "other_charge_states_found_eV_higher": {"HSE06": {"−1": 0.06}, "r²SCAN": {"−1": 0.05}}, "electron_barrier_of_the_clean_interface_eV": {"HSE06": 0.7, "LAK": 0.48, "r²SCAN": 0.44}, "agreement_of_the_functionals": {"formation_energy": "the same sign in all, with a spread of 0.08 eV, or 5% of its mean size"}, "relaxed_structure": {"HSE06": {"bonds_angstrom": {"Al311": {"O213": 1.83, "O228": 1.85, "O243": 1.88, "O224": 1.94, "O219": 2.15}}, "largest_move_of_a_host_atom_angstrom": {"within 5 Å": 0.26, "beyond": 0.23}, "near_atoms_angstrom": {"Al311": [0.0, 0.0, 0.0], "O213": [0.28, -0.88, -1.58], "O228": [1.8, 0.42, 0.03], "O243": [0.11, -1.62, 0.95], "O224": [-1.87, -0.13, -0.52], "O219": [-0.4, 1.95, -0.8], "O249": [-0.1, 1.82, 1.95], "O254": [-1.82, -0.28, 2.17], "Hf208": [2.29, -0.62, -1.85], "Hf204": [-1.5, -1.58, -2.23], "O198": [1.78, 1.23, -2.59], "Hf210": [-2.31, 1.75, -1.76], "Hf240": [-3.27, -1.05, 0.77], "Hf264": [-0.77, -1.95, 2.85], "O222": [2.53, -2.45, -0.63], "Hf239": [-0.94, 3.4, 0.87], "Hf238": [1.2, -3.39, 0.74]}}, "r²SCAN": {"bonds_angstrom": {"Al311": {"O213": 1.85, "O228": 1.85, "O243": 1.89, "O224": 1.96, "O219": 2.11}}, "largest_move_of_a_host_atom_angstrom": {"within 5 Å": 0.26, "beyond": 0.19}}, "r²SCAN's other form, which is the lowest in LAK": {"bonds_angstrom": {"Al311": {"O213": 1.84, "O228": 1.85, "O243": 1.89, "O224": 1.94, "O219": 2.11}}, "largest_move_of_a_host_atom_angstrom": {"within 5 Å": 0.26, "beyond": 0.22}}}, "other_minima_without_the_electronic_search": {"HSE06": [{"eV_higher": 0.06, "bonded_to": "five O"}, {"eV_higher": 0.47, "bonded_to": "five O", "spin_in_the_oxide_muB": 0.6}], "r²SCAN": [{"eV_higher": 0.05, "bonded_to": "five O"}, {"eV_higher": 0.36, "bonded_to": "five O", "spin_in_the_oxide_muB": 0.6}]}, "electrons": {"HSE06": {"oxide_edges_nearest_the_defect_in_the_clean_stack_eV": {"valence": -4.86}, "those_edges_as_the_layer_of_defects_shifts_them_eV": {"valence": -4.76, "conduction": 0.92}, "peaks_that_it_adds_in_that_gap": "none found", "bader_electrons_gained_by_the_electrode": 0.07, "bader_charges": {"Al311": 2.58, "O213": -1.46, "O228": -1.47, "O243": -1.47, "O224": -1.5, "O219": -1.45}, "their_changes_from_the_clean_stack": {"O213": -0.1, "O228": -0.1, "O243": -0.12, "O224": -0.09, "O219": -0.04}, "spin_on_the_near_atoms_muB": 0.0, "shift_of_the_oxide's_bands_eV_by_distance_from_that_interface": {"4 Å": 0.15, "7 Å": 0.18, "10 Å": 0.06, "13 Å": -0.03, "15 Å": -0.06}}, "LAK": {"oxide_edges_nearest_the_defect_in_the_clean_stack_eV": {"valence": -4.22}, "those_edges_as_the_layer_of_defects_shifts_them_eV": {"valence": -4.02, "conduction": 0.78}, "peaks_that_it_adds_in_that_gap": "none found", "bader_electrons_gained_by_the_electrode": -0.34, "bader_charges": {"Al311": 2.6, "O213": -1.47, "O228": -1.47, "O243": -1.47, "O224": -1.5, "O219": -1.46}, "their_changes_from_the_clean_stack": {"O213": -0.1, "O228": -0.1, "O243": -0.12, "O224": -0.09, "O219": -0.05}, "spin_on_the_near_atoms_muB": 0.0, "shift_of_the_oxide's_bands_eV_by_distance_from_that_interface": {"4 Å": 0.18, "7 Å": 0.23, "10 Å": 0.18, "13 Å": 0.14, "15 Å": 0.09}}, "r²SCAN": {"oxide_edges_nearest_the_defect_in_the_clean_stack_eV": {"valence": -4.05}, "those_edges_as_the_layer_of_defects_shifts_them_eV": {"valence": -3.98, "conduction": 0.6}, "peaks_that_it_adds_in_that_gap": "none found", "bader_electrons_gained_by_the_electrode": 0.06, "bader_charges": {"Al311": 2.59, "O213": -1.45, "O228": -1.45, "O243": -1.45, "O224": -1.48, "O219": -1.44}, "their_changes_from_the_clean_stack": {"O213": -0.1, "O228": -0.11, "O243": -0.12, "O224": -0.09, "O219": -0.05}, "spin_on_the_near_atoms_muB": 0.0, "shift_of_the_oxide's_bands_eV_by_distance_from_that_interface": {"4 Å": 0.11, "7 Å": 0.13, "10 Å": 0.03, "13 Å": -0.06, "15 Å": -0.08}}}, "run_times": ["search of the defect's forms with the learned potential PET-MAD (310 atoms): 261 s on 16 vCPUs (AMD EPYC).", "relaxation with r²SCAN (310 atoms): 14 s on one H200.", "single point with r²SCAN, 2 runs (310 atoms): 575 to 1,690 s each on 32 vCPUs (AMD EPYC).", "relaxation with r²SCAN, 5 runs (310 atoms): 1,432 to 5,205 s each on 32 vCPUs (AMD EPYC, AMD EPYC 9755, Intel Xeon).", "relaxations with a learned potential, and not DFT (310 atoms): 16 s on one shared H100.", "relaxation with r²SCAN (310 atoms): 59 s on one H100.", "single point with r²SCAN, 4 runs (310 atoms): 75 to 100 s each on one H100.", "single point with HSE06, 2 runs (310 atoms): 286 to 318 s each on one H200.", "relaxation with HSE06 (310 atoms): 84 s on one H200.", "relaxation with HSE06, 3 runs (310 atoms): 96 to 108 s each on one H100.", "single point with HSE06, 2 runs (310 atoms): 380 to 437 s each on one H100.", "single point with LAK (310 atoms): 2,741 s on 32 vCPUs (AMD EPYC).", "single point with LAK, 3 runs (310 atoms): 81 to 127 s each on one H100."]}